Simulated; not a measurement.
{"property": "capture of carriers at a defect's level", "host": "zircon, ZrSiO₄", "formula": "ZrSiO4", "space_group": "I4_1/amd", "defect": "a vacancy of Zr", "symbol": "v_Zr", "level": "(0/-1)", "method": "Every value is calculated by DFT, and not measured, in our plane-wave PAW DFT code. Each is under its method's name: the screened hybrid HSE06; DD-r²SCAN, which is r²SCAN with a share of 1/ε∞ = 0.257 of unscreened exact exchange; the middle-range hybrid HISS; or plain r²SCAN, whose gap is too narrow. The cell has 180 sites, on r²SCAN's lattice, with one mean-value k-point and smooth cutoffs centred on 510 eV (HSE06 and HISS) and 540 eV (DD-r²SCAN and r²SCAN). Each charge's start came from a search of many sites, shapes and spins in r²SCAN and HSE06, on an earlier build, or from further HSE06 relaxations that bettered it. HSE06 relaxed those starts. To find two states that a downhill path joins, one charge's structure is then given the other charge and relaxed. Each method relaxed both states at those spins, and followed each along the line through the minima, with closed shells kept unpolarised. Lower electronic states were searched for at both minima's structures, and not at the other points. The points take a looser SCF tolerance than the default, which moved a test's energy by under 0.2 meV. Where the carrier leaves its orbital on the defect, the difference of the two curves is extended as a straight line. Levels have Kumagai and Oba's correction (Phys. Rev. B 89, 195205), and count from that method's own band edges. The ions beyond the cell are added, as a second vibration that a point charge displaces, to the relaxation energies, Huang–Rhys factors, light, barriers and cross-sections. Cross-sections follow Alkauskas, Yan and Van de Walle (Phys. Rev. B 90, 075202), on each method's anharmonic curves. All take HSE06's electron–phonon coupling with the bands within 26 meV of the edge, uncorrected for the cell's charge, and a point charge's Sommerfeld factor at HSE06's harmonic mean mass. That analysis is by our own code. There is no spin–orbit coupling, dispersion term, vibrational entropy or narrowing of the gap by vibrations.", "lab_check": {"result": "This kind missed most of the marks that were set before it was compared with measurements. Only its levels passed. The figures are HSE06's, mostly for Si, Ge and GaN, and no gate oxide or silicon nitride was checked.", "levels": "Passed in HSE06 and DD-r²SCAN, and missed in the other two. 55 of 57 were found, and missed by 0.13 eV on average (10% of the gap), and by up to 0.67. DD-r²SCAN's missed by 0.13, HISS's by 0.18 and r²SCAN's by 0.28. Differences within a host missed by 0.14 eV, which is 90% of their mean size, though those over 0.2 eV had the right sign in 93% of pairs. The only three in oxides (Ga₂O₃ and ZnO) were all about 0.4 eV too shallow (34 to 71% of their depth). HSE06's gaps of GaN and AlN are 8% too narrow, and the other hybrids' 5 to 16% too wide. Oxides' gaps may be further off.", "relaxation_energies": "Missed. 20 were too large by 0.17 eV on average (53% of the measured mean), as an offset and not a factor, and the other hybrids' were larger still. In GaN about 0.07 eV of that comes from how the measured ones are defined. Changes within a host were good to 28%, and those over 0.1 eV had the right sign in 96% of pairs. Ten phonon energies were 37% too low, largely as they leave out the ions beyond the cell.", "light": "Missed. All 16 energies were too low, by 0.45 eV on average (17%; DD-r²SCAN's missed by 12% and HISS's by 11%) and by up to 1.3 in ZnO, though changes over 0.2 eV within a host all had the right sign. Ten widths in GaN were within 11% on average, but their order was unreliable.", "cross_sections": "Missed badly. 30 of 44 got a value. The 16 that release under three times their relaxation energy were off by a median factor of 10, and by up to 10⁵. The other 14 were off by a median factor of about 6,000, and by up to 10¹⁰ or more, nearly all too low, as were all 7 at attractive centres.", "barriers": "Missed. The cross-sections' own had a value for only 11, which missed by 0.02 eV on average, or as much as their size. Of the 16 classical barriers on the curves, 8 were under 0.1 eV, and the rest were 0.12 to 2.3 eV. So a high barrier or a small cross-section here doesn't show that the real capture is slow."}, "known_error": "A random sample, of 69 levels of 25 defects, was repeated in HSE06 in a cell about twice as large, at one k-point. In gaps over 2 eV the levels moved by 0.3% of the gap on average, the relaxation energies by 1.5% of their mean and the barriers by 5% of theirs. In narrower gaps those were 1.3%, 7% and 27%, the last mostly in a few cases. Cross-sections typically moved under twofold, but at worst by over 10⁵ (in Ge). By the later, fuller set of those repeats, about one in nine distances between the minima, and one in seven Huang–Rhys factors, moved by 10% or more. Searching 26 crossings in all coordinates changed their barriers by about 20% of their mean, and lowered 5 by over 0.1 eV. In a small cell, VASP's HSE06 repeated 172 sums of the two relaxation energies to 0.3% of their mean in the wider gaps, and to 0.5% in the narrower. In one more it ended in another electronic state, and was 55% higher. A barrier that rests on an extended curve is rough. Searching 61 defects again, with three times the random moves, found a lower state at 7 of their 183 stable charges (4%).", "definitions": "Q is the mass-weighted distance along the straight line from the higher charge's minimum (x = 0) to the lower's (x = 1). A charge's relaxation energy is its energy at the other's structure above its own minimum. Its phonon energy is from the cell's curvature along Q about that minimum, and its Huang–Rhys factor counts the phonons in its relaxation. A barrier on the curves is the least classical energy at which the two states meet, with the carrier at its band's edge. Tunnelling or a crossing off the line can make a real activation energy far lower, and a repulsive centre's field adds to it. Marcus's is (released − λ)²/4λ, for the mean relaxation energy λ, where the two are within twofold. A capture is inverted if it releases more than the final charge's relaxation energy. Light's energies are vertical ones, between the level and that band's edge. They're given where they lie in the gap and both charges keep the carrier on the defect, and don't show that it glows. A width is at half height, for a Gaussian. It takes one vibration along the line for all those in the cell, and so is narrower than they would give wherever soft and stiff ones both take part. A cross-section is for direct capture by many phonons alone, into one final structure, and is the coefficient over √(3kT/m), with the density-of-states mass. It leaves out capture through excited or hydrogen-like states, other vibrations, Auger capture and light, so a real one can be far larger. The carrier is taken to be in its band, though many oxides trap holes by themselves. A host's atom between the sites, with an empty site beside it, has sometimes just swung aside by about 1 Å, with its bonds whole. A small v is a vacancy.", "notes_with_values_in_HSE06_unless_they_name_another_method": ["Some of these results are doubtful; see the notes after them."], "band_gap_eV": {"HSE06": 6.46, "DD-r²SCAN": 7.68, "HISS": 7.42, "r²SCAN": 5.24}, "level_above_valence_band_eV": {"HSE06": 2.16, "DD-r²SCAN": 2.59, "HISS": 2.65, "r²SCAN": 1.33}, "distance_between_the_minima_u½Å": {"HSE06": 4.77, "DD-r²SCAN": 4.8, "HISS": 4.9, "r²SCAN": 4.44}, "longest_move_of_an_atom_Å": {"HSE06": 0.59, "DD-r²SCAN": 0.58, "HISS": 0.61, "r²SCAN": 0.55}, "part_of_each_relaxation_energy_from_ions_beyond_the_cell_eV": 0.29, "states": [{"charge": 0, "net_spin_μB": 0, "structure_in_HSE06": "One O lies between the sites, with 2 O at 1.42 Å. An 8-fold site of Zr is empty, 1.06 Å from the O. A 3-fold site of O is empty, 1.93 Å from the O. The two empty sites are 2.14 Å apart. Of the host's other atoms, these have drawn together: Si–O from 3.31 to 1.74 Å. Of the host's other atoms, these have drawn apart: O–Zr from 2.27 to 3.17 Å.", "relaxation_energy_eV": {"HSE06": 2.21, "DD-r²SCAN": 2.47, "HISS": 2.74, "r²SCAN": 1.47}, "phonon_energy_meV": {"HSE06": 62, "DD-r²SCAN": 64, "HISS": 69, "r²SCAN": 56}, "Huang_Rhys_factor": {"HSE06": 34.0, "DD-r²SCAN": 37.0, "HISS": 39.0, "r²SCAN": 24.0}}, {"charge": -1, "net_spin_μB": 1, "structure_in_HSE06": "One O lies between the sites, with 1 O at 1.31 Å. An 8-fold site of Zr is empty, 1.02 Å from the O. A 3-fold site of O is empty, 2.32 Å from the O. The two empty sites are 2.14 Å apart. Of the host's other atoms, these have drawn together: Si–O from 3.31 to 1.74 Å. Of the host's other atoms, these have drawn apart: O–Zr from 2.27 to 3.17 Å.", "relaxation_energy_eV": {"HSE06": 3.85, "DD-r²SCAN": 4.15, "HISS": 4.18, "r²SCAN": 3.39}, "phonon_energy_meV": {"HSE06": 37, "DD-r²SCAN": 38, "HISS": 39, "r²SCAN": 36}, "Huang_Rhys_factor": {"HSE06": 98.0, "DD-r²SCAN": 100.0, "HISS": 100.0, "r²SCAN": 90.0}}], "electron_capture": {"reaction": "v_Zr(0) + e⁻ → v_Zr(-1)", "centre": "neutral", "energy_released_eV": {"HSE06": 4.3, "DD-r²SCAN": 5.09, "HISS": 4.76, "r²SCAN": 3.9}, "barrier_rests_on_an_extended_curve_in": "HSE06, DD-r²SCAN, HISS and r²SCAN", "barrier_on_the_curves_eV": {"HSE06": 0.0, "DD-r²SCAN": "0.0 to 0.2, by where the extension begins", "HISS": 0.01, "r²SCAN": "0.0 to 0.1, by where the extension begins"}, "Marcus's_barrier_eV": {"HSE06": 0.13, "DD-r²SCAN": 0.24, "HISS": 0.12}, "emitted_light_eV": {"HSE06": 0.44, "DD-r²SCAN": 0.95, "HISS": 0.58, "r²SCAN": 0.51}, "absorbed_light_that_frees_the_carrier_eV": {"DD-r²SCAN": 7.56}, "doubts_on_the_cross_section": "A value over 9.9e-15 cm² passes what s-wave scattering allows at 300 K, so it only shows that the capture is very fast.", "direct_multiphonon_cross_section_at_300_K_cm²": {"HSE06": 1.2e-14, "HISS": 9.7e-15}, "its_range_among_the_hybrids_in_decades": 0.1, "in_HSE06": {"coupling_eV_per_u½Å": 0.013, "coupling_taken_at": "v_Zr(-1)", "Sommerfeld_factor_at_300_K": 1.0, "coefficient_at_300_K_cm³_per_s": 6.6e-08, "cross_section_cm²": {"150 K": 1.8e-14, "450 K": 8.6e-15}, "its_activation_energy_near_300_K_eV": -0.02}}, "hole_capture": {"reaction": "v_Zr(-1) + h⁺ → v_Zr(0)", "centre": "attractive", "energy_released_eV": {"HSE06": 2.16, "DD-r²SCAN": 2.59, "HISS": 2.65, "r²SCAN": 1.33}, "barrier_on_the_curves_eV": {"HSE06": 0.0, "DD-r²SCAN": 0.01, "HISS": 0.0, "r²SCAN": 0.01}, "Marcus's_barrier_eV": {"HSE06": 0.06, "DD-r²SCAN": 0.04, "HISS": 0.05}, "emitted_light_eV": {"DD-r²SCAN": 0.12}, "absorbed_light_that_frees_the_carrier_eV": {"HSE06": 6.02, "DD-r²SCAN": 6.73, "HISS": 6.84, "r²SCAN": 4.72}, "doubts_on_the_cross_section": "The coupling was taken at a minimum beyond the stretch over which the curves follow one orbital, so it may be another orbital's. A value over 1.1e-14 cm² passes what s-wave scattering allows at 300 K, so it only shows that the capture is very fast.", "direct_multiphonon_cross_section_at_300_K_cm²": {"HSE06": 3.1e-13, "DD-r²SCAN": 2.2e-13, "HISS": 3.3e-13, "r²SCAN": 2.5e-13}, "its_range_among_the_hybrids_in_decades": 0.2, "in_HSE06": {"coupling_eV_per_u½Å": 0.01, "coupling_taken_at": "v_Zr(0)", "Sommerfeld_factor_at_300_K": 20.0, "coefficient_at_300_K_cm³_per_s": 1.9e-06, "cross_section_cm²": {"150 K": 6.6e-13, "450 K": 1.9e-13}, "its_activation_energy_near_300_K_eV": -0.03}}, "agreement_between_methods": {"the_level_lies": {"in the gap's lower half": "HSE06, DD-r²SCAN, HISS and r²SCAN"}, "the_lower_barrier_on_the_curves_is": {"neither, within 0.05 eV or both too high": "HSE06 and HISS"}, "the_electron's_capture_is": {"inverted": "HSE06, DD-r²SCAN, HISS and r²SCAN"}, "the_hole's_capture_is": {"not inverted": "HSE06, HISS and r²SCAN", "inverted": "DD-r²SCAN"}, "range_of_λ_among_the_hybrids_as_percent_of_its_mean": 13}, "atoms_in_HSE06": {"orbital_that_takes_the_carrier": "By Löwdin's projections at x = 0.4 and one k-point, which can make like atoms differ, it has 48% on O1 (mostly p), 32% on O2 (mostly p) and 8% on O3 (mostly p), and 0% on the half of the atoms that is furthest from the defect.", "bonds_and_near_distances_that_change_most_Å_from_0_to_-1": ["O1–O2 1.415 → 2.364", "O2–O3 2.344 → 3.256", "O7–O2 4.251 → 4.798", "Zr1–O2 2.388 → 1.979", "O5–O2 4.052 → 4.415", "Zr2–O3 2.431 → 2.240", "O2–Si2 1.753 → 1.615", "O6–Zr1 2.333 → 2.467", "Zr1–O12 2.003 → 2.131"], "columns": "atom | place at x = 0, in Å from the defect's middle | move to x = 1, in Å | moments at x = 0 and 1, in μB | Bader charges likewise", "nearest_atoms": ["O1 | -0.43 0.30 -0.54 | -0.27 0.45 0.17 | 0.00 0.72 | 0.06 -0.04", "O2 | -0.13 -0.24 -1.81 | 0.43 -0.28 -0.28 | 0.00 0.03 | -0.85 -1.47", "O3 | -1.80 0.67 -0.44 | -0.20 0.20 0.18 | 0.00 0.18 | -0.89 -0.82", "O4 | 2.40 0.81 -0.33 | 0.01 0.02 0.01 | 0.00 0.00 | -1.51 -1.50", "O5 | 0.18 3.12 0.42 | 0.00 -0.02 0.00 | 0.00 0.01 | -1.49 -1.49", "Zr1 | 0.19 -2.58 -1.50 | 0.04 0.16 -0.06 | 0.00 0.00 | 2.80 2.79", "O6 | 0.21 -3.66 0.57 | 0.01 0.02 0.01 | 0.00 0.00 | -1.57 -1.57", "O7 | -1.13 0.87 2.17 | -0.06 0.02 0.07 | 0.00 0.00 | -1.49 -1.50", "Si1 | 0.21 -3.13 2.08 | 0.01 0.01 0.00 | 0.00 0.00 | 3.29 3.28", "O8 | 1.53 0.87 2.20 | -0.03 0.00 0.00 | 0.00 0.00 | -1.50 -1.51", "O9 | 0.23 2.33 -2.12 | 0.08 -0.08 -0.05 | 0.00 0.01 | -1.52 -1.50", "Si2 | 0.18 1.03 -2.98 | 0.08 -0.17 0.04 | 0.00 0.00 | 3.29 3.31", "O10 | 2.19 -2.35 -0.95 | 0.07 -0.05 -0.04 | 0.00 0.00 | -1.52 -1.53", "O11 | -1.03 -2.28 2.62 | 0.01 0.01 0.01 | 0.00 0.00 | -1.53 -1.53", "Zr2 | -3.03 0.88 1.65 | -0.06 0.01 0.05 | 0.00 0.00 | 2.81 2.79", "O12 | 0.21 -4.55 -1.86 | 0.00 0.02 0.01 | 0.00 0.00 | -1.49 -1.53"]}, "curves_in_HSE06": {"columns": "x | Q in u½Å | the cell's energy in eV above its own minimum, of v_Zr(0) | of v_Zr(-1). Brackets mark a point that the curve leaves out, as one charge's electrons are changing their state there or before it, and a dash one that wasn't obtained.", "points": ["-0.40 | -1.89 | 2.627 | (6.511)", "-0.31 | -1.46 | 1.430 | (5.302)", "-0.21 | -1.02 | 0.621 | (4.457)", "-0.15 | -0.71 | 0.278 | (4.074)", "0.00 | 0.00 | 0.000 | (3.561)", "0.20 | 0.95 | 0.295 | 2.417", "0.40 | 1.91 | 0.857 | 1.232", "0.60 | 2.86 | 1.372 | 0.535", "0.80 | 3.82 | 1.691 | 0.145", "1.00 | 4.77 | 1.919 | 0.000", "1.20 | 5.73 | 2.259 | 0.166", "1.38 | 6.60 | 2.742 | 0.598", "1.59 | 7.57 | 3.530 | 1.389", "1.81 | 8.64 | 4.672 | 2.582"]}, "host_crystal": {"primitive_cell_Å": ["3.3114 3.3114 2.9940", "-3.3114 -3.3114 2.9940", "3.3114 -3.3114 -2.9940"], "supercell_matrix": [[-3, -2, -2], [2, 0, -1], [0, -1, 2]], "nearest_image_Å": 13.8, "means_over_directions_in_r²SCAN": {"optical_permittivity": 3.89, "static_permittivity": 12.4, "mean_longitudinal_optical_phonon_meV": 97}, "masses_of_one_band_and_valley_in_HSE06": {"electron": {"density_of_states": 4.3, "harmonic_mean": 3.1}, "hole": {"density_of_states": 3.8, "harmonic_mean": 2.2}}}, "notes_on_the_results": {"notes_with_values_in_HSE06_unless_they_name_another_method": ["In r²SCAN the search's lowest v_Zr(0) had a net spin of 2 μB, but that method's values here are at HSE06's spin.", "At the other charge's structure v_Zr(0) has a lower electronic state than the one whose values are given: by 0.71 eV in HSE06 (net spin 2 μB), 1.00 eV in DD-r²SCAN (net spin 2 μB), 0.90 eV in HISS (net spin 2 μB) and 0.52 eV in r²SCAN (net spin 2 μB).", "This v_Zr(-1) lies 0.43 eV above the lowest that was found at that charge, and so is metastable. The level between the two charges' lowest states is at 1.73 eV from the valence band's edge.", "v_Zr(-1) is never the lowest charge (a negative U), by at least 0.12 eV: 0 and -2 are equal at 1.61 eV from the valence band's edge.", "In HSE06, DD-r²SCAN, HISS and r²SCAN the carrier changes its orbital on the defect between the minima. The curves keep to one orbital, so barriers beyond that change are less sure.", "In HISS an atom moves by over 0.6 Å, so one straight vibration describes the change only roughly."]}, "run_times": ["HSE06 relaxation and search for lower electronic states in our DFT code, 4 runs (179 atoms): 33 to 137 s each on one H100.", "HSE06 in our DFT code: both charges' relaxations, the points of both curves, and the searches for lower electronic states (179 atoms): 271 s on one H100.", "HSE06 relaxation of the perfect supercell, and band edges in the primitive cell, in our DFT code (180 atoms): 14 s on one H100.", "HSE06 electron–phonon couplings with the band edges in our DFT code (179 atoms): 220 s on one H100.", "DD-r²SCAN in our DFT code: both charges' relaxations, the points of both curves, and the searches for lower electronic states (179 atoms): 393 s on one H100.", "DD-r²SCAN relaxation of the perfect supercell, and band edges in the primitive cell, in our DFT code (180 atoms): 16 s on one H100.", "HISS in our DFT code: both charges' relaxations, the points of both curves, and the searches for lower electronic states (179 atoms): 381 s on one H100.", "HISS relaxation of the perfect supercell, and band edges in the primitive cell, in our DFT code (180 atoms): 27 s on one H100.", "r²SCAN in our DFT code: both charges' relaxations, the points of both curves, and the searches for lower electronic states (179 atoms): 1,342 s on 32 vCPUs (AMD EPYC 9755).", "r²SCAN relaxation of the perfect supercell, and band edges in the primitive cell, in our DFT code (180 atoms): 18 s on 32 vCPUs (AMD EPYC)."]}